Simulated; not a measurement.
{"formula": "Li2NiBr4", "space_group": "Cmmm", "property": "band gap", "method": {"name": "HSE06, without phonons or spin–orbit coupling", "program": "dft", "known_error": "In our tests on 44 magnetic insulators of 3d metals, HSE06 missed the measured gap, mostly an edge of absorption, by 0.7 eV on average, and was usually too wide."}, "notes": ["Whether the gap is direct is judged in the zone of the magnetic cell, which is twice as large as the crystal's primitive cell and folds its bands.", "Excitations within a partly filled d shell can absorb light far below this gap.", "The remaining notes are on the crystal's structure and ground state.", "r²SCAN+U can choose the wrong magnetic order, or give one to a crystal that really has none."], "structure": {"cell": {"a": 7.742, "b": 10.854, "c": 3.767}, "sites": [["Li", "4e", 0.25, 0.25, 0], ["Ni", "2c", 0.5, 0, 0.5], ["Br", "4g", 0.2707, 0, 0], ["Br", "4j", 0, 0.2622, 0.5]], "relaxed_in": "r²SCAN+U (U = 2.4 eV on Ni)", "starting_structure": "a calculated one, made by putting other elements into a structure from the Materials Project or the Crystallography Open Database and relaxing it with the learned potential PET-OMat"}, "values": {"band_gap_eV": 3.6, "gap_type": "indirect", "least_direct_gap_eV": 3.74, "sizes_of_the_largest_moments_within_atomic_spheres_μB": {"Ni": 1.66}}, "ground_state": {"method": "r²SCAN+U", "program": "dft", "energy_above_hull_meV_per_atom": 9, "band_gap_eV": 2.7, "magnetic_order": "antiferromagnetic"}, "run_times": {"this_property": ["HSE06 single point with band energies (14 atoms, 30 k-points, bands at 12 k-points, spin-polarised): 19 s on 16 vCPUs (AMD EPYC)."]}}